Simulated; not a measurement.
{"formula": "NaYP2O7", "space_group": "P2_1", "property": "dielectric response", "method": {"name": "r²SCAN perturbation theory, at 0 K", "program": "dft", "known_error": "In our tests against measurements, in r²SCAN, electronic permittivities of main-group and closed-shell compounds were typically 4% too high (65 crystals), and static ones under 20 were 4% off (85, mostly measured at room temperature)."}, "notes": ["The indices and the reflectance, at normal incidence, hold well below the gap and above the vibrations, and the polarisability is by Clausius and Mossotti's relation. A single permittivity is a mean over directions, and the single index and the reflectance follow from the mean electronic permittivity. The principal indices are listed lowest first, and the birefringence is their spread.", "Tensors have x along a and y in the plane of a and b, and a Born tensor is that of the atom at its site's listed position, with a row for each direction of the field. An element's sites are numbered in the structure's order.", "The listed frequencies are harmonic, at Γ and transverse, with each degenerate set given once. Stability away from Γ wasn't calculated.", "The static permittivity is for a cell that keeps its shape, so it leaves out any part from a piezoelectric strain.", "The remaining notes are on the crystal's structure and ground state.", "The gap in r²SCAN is typically 20 to 30% too narrow, by our tests."], "structure": {"cell": {"a": 7.081, "b": 5.326, "c": 8.679, "beta": 110.75}, "sites": [["Na", "2a", 0.1647, 0, 0.0526], ["Y", "2a", 0.2069, 0.5043, 0.7518], ["P", "2a", 0.1262, 0.5266, 0.3141], ["P", "2a", 0.4498, 0.478, 0.1887], ["O", "2a", 0.0233, 0.7451, 0.2018], ["O", "2a", 0.035, 0.2798, 0.2326], ["O", "2a", 0.1264, 0.5599, 0.4865], ["O", "2a", 0.2872, 0.5614, 0.0288], ["O", "2a", 0.3581, 0.1304, 0.7675], ["O", "2a", 0.3599, 0.5322, 0.3321], ["O", "2a", 0.4888, 0.1965, 0.1903]], "relaxed_in": "r²SCAN", "starting_structure": "a measured one from the Crystallography Open Database"}, "values": {"static_permittivity": 7.01, "electronic_permittivity": 2.51, "ionic_permittivity": 4.5, "refractive_index": 1.59, "principal_refractive_indices": [1.578, 1.581, 1.598], "birefringence": 0.02, "reflectance_below_the_gap": 0.051, "electronic_polarisability_Å3_per_formula_unit": 12.3, "static_permittivity_tensor": [[7.46, 0, -0.2], [0, 7.36, 0], [-0.2, 0, 6.22]], "electronic_permittivity_tensor": [[2.54, 0, -0.03], [0, 2.5, 0], [-0.03, 0, 2.5]], "born_charges_e": [{"site": "Na", "mean": 1.12, "tensor": [[1.12, 0.02, -0.06], [0.04, 1.14, 0.02], [-0.03, -0.01, 1.1]]}, {"site": "Y", "mean": 3.89, "tensor": [[3.7, -0.13, -0.04], [0.19, 3.94, 0.01], [0.13, -0.1, 4.03]]}, {"site": "P1", "mean": 3.66, "tensor": [[3.83, -0.01, 0.32], [-0.06, 3.46, -0.05], [-0.8, 0.11, 3.68]]}, {"site": "P2", "mean": 3.57, "tensor": [[3.93, -0.32, -0.47], [0.31, 3.49, 0.07], [0.26, -0.16, 3.27]]}, {"site": "O1", "mean": -1.74, "tensor": [[-1.69, 0.63, -0.16], [0.59, -2.1, 0.44], [-0.01, 0.39, -1.43]]}, {"site": "O2", "mean": -1.74, "tensor": [[-1.66, -0.65, -0.14], [-0.68, -2.25, -0.37], [-0.01, -0.38, -1.31]]}, {"site": "O3", "mean": -1.8, "tensor": [[-1.13, 0.05, 0.36], [0.03, -1.08, -0.02], [0.55, 0.03, -3.2]]}, {"site": "O4", "mean": -1.73, "tensor": [[-1.36, 0.15, -0.14], [0.04, -1.22, 0.2], [-0.32, 0.2, -2.62]]}, {"site": "O5", "mean": -1.75, "tensor": [[-2.06, 0.88, -0.24], [0.84, -2.13, 0.19], [-0.35, 0.23, -1.05]]}, {"site": "O6", "mean": -1.78, "tensor": [[-3.0, 0.19, 0.69], [0.12, -0.92, -0.11], [0.77, -0.1, -1.41]]}, {"site": "O7", "mean": -1.69, "tensor": [[-1.69, 0.69, -0.11], [0.57, -2.32, 0.11], [-0.19, 0.12, -1.07]]}], "infrared_active_frequencies_cm-1": [56, 69, 81, 103, 112, 114, 128, 133, 140, 141, 142, 152, 159, 168, 172, 174, 177, 198, 218, 221, 223, 232, 239, 249, 265, 290, 291, 323, 333, 351, 354, 377, 400, 418, 427, 476, 484, 506, 509, 515, 530, 551, 558, 574, 578, 641, 650, 747, 765, 927, 929, 1012, 1014, 1053, 1065, 1071, 1073, 1094, 1099, 1120, 1129, 1163, 1201], "permittivity_that_each_adds": [0.03, 0.0, 0.09, 0.17, 0.06, 0.12, 0.12, 0.36, 0.0, 0.08, 0.08, 0.11, 0.0, 0.02, 0.02, 0.0, 0.12, 0.0, 0.14, 0.86, 0.16, 0.0, 0.41, 0.11, 0.0, 0.4, 0.0, 0.0, 0.0, 0.0, 0.0, 0.01, 0.01, 0.04, 0.01, 0.03, 0.0, 0.0, 0.14, 0.11, 0.0, 0.03, 0.03, 0.01, 0.0, 0.0, 0.0, 0.03, 0.0, 0.0, 0.19, 0.0, 0.0, 0.04, 0.01, 0.12, 0.0, 0.02, 0.05, 0.03, 0.08, 0.0, 0.02], "other_optical_frequencies_cm-1": [], "highest_polar_longitudinal_frequency_cm-1": 1242}, "ground_state": {"method": "r²SCAN", "program": "dft", "energy_above_hull_meV_per_atom": 21, "magnetic_order": "none"}, "notes_on_the_results": {"notes": ["Of the 4.50 that the ions add to the mean permittivity, 0.86 comes from the vibration at 221 cm⁻¹ (kinetic energy 47% Y and 38% O), 0.41 from that at 239 cm⁻¹ (41% O, 36% Y and 16% Na) and 0.40 from that at 290 cm⁻¹ (53% O and 39% Y). The lowest vibration that adds 0.1 or more is at 103 cm⁻¹ (84% O), and adds 0.17. The polar vibrations' mean frequency, weighted by what each adds and taken over inverse squares, is 186 cm⁻¹. That leaves out those under 81 cm⁻¹, which together add only 0.03.", "The lowest optical vibration's kinetic energy is 49% O, 33% Y and 16% P, and the highest one's 62% O and 38% P."]}, "run_times": {"this_property": ["r²SCAN DFPT Γ-point phonons, permittivity and Born charges with their ground state (22 atoms, 36 k-points, further k-points of its own for the field's response): 74 s on 16 vCPUs (Intel Xeon)."]}}